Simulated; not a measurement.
{"formula": "MnNi15Sb4", "space_group": "P4/mmm", "property": "magnetocrystalline anisotropy and orbital moments", "method": {"name": "r²SCAN with spin–orbit coupling, in the projected form, by second variation, summed by tetrahedra", "program": "dft", "known_error": "On 20 ferromagnetic metals in our tests, given their measured structures and orders, it had the measured easy direction for 16 and the anisotropy constant within a factor of two for 10, but another order can reverse its sign. r²SCAN has no unique form for spins that can tilt. On 60 random magnets with small cells, in the DFT code but with smearing, older PAW data and coarser k-meshes, the spin–orbit part in its multicollinear form, which we trust less, differed from the projected form's by a median of 21%, and had the other sign for 6. In the projected form, second variation came within 10% of self-consistent runs for 56 of the 58 of those that had both."}, "notes": ["These values belong to the calculated collinear order, which may well not be the real one, and another order would have others.", "The anisotropy field is 2K/M, the magnetic hardness is √(K/μ₀M²), and the bound on the energy product is for a coercivity as large as that field.", "The anisotropy is for 0 K, and includes the dipolar energy. We haven't tested the orbital moments against measurements.", "An element's sites are numbered as they come in the structure.", "The remaining notes are on the crystal's structure and ground state.", "r²SCAN can give a metal moments that are too large, or that the real one lacks, and can choose the wrong order."], "caution": "The crystal's structure or ground state is in some doubt; see the notes after the results.", "structure": {"cell": {"a": 3.676, "c": 18.223}, "sites": [["Mn", "1a", 0, 0, 0], ["Ni", "1c", 0.5, 0.5, 0], ["Ni", "2e", 0, 0.5, 0.5], ["Ni", "2h", 0.5, 0.5, 0.1978], ["Ni", "2h", 0.5, 0.5, 0.3988], ["Ni", "4i", 0, 0.5, 0.0936], ["Ni", "4i", 0, 0.5, 0.2972], ["Sb", "2g", 0, 0, 0.1937], ["Sb", "2g", 0, 0, 0.398]], "relaxed_in": "r²SCAN", "starting_structure": "a calculated one from the Alexandria database"}, "values": {"anisotropy_constant_MJ_per_m3": 0.3, "anisotropy_energy_meV_per_magnetic_atom": 0.23, "easy_axis": "c", "direction_is_clear_of_the_k_point_error": true, "anisotropy_field_T": 2.4, "magnetic_hardness_parameter": 1.91, "bound_on_the_energy_product_kJ_per_m3": 21, "spin_magnetisation_T": 0.32, "orbital_moments_μB": {"spins along c": {"Mn": 0.015, "Ni1": 0.042, "Ni3": 0.005, "Ni4": 0.006, "Ni5": 0.034}, "spins along a": {"Mn": 0.016, "Ni1": 0.049, "Ni3": 0.014, "Ni4": 0.009, "Ni5": 0.026}}}, "ground_state": {"method": "r²SCAN", "program": "dft", "energy_above_hull_meV_per_atom": 31, "magnetic_order": "ferromagnetic", "kind_of_order_is_decided_in_this_method": false}, "notes_on_the_results": {"notes": ["Spin–orbit coupling is added to the collinear state by second variation. In r²SCAN the spin moments within atomic spheres are Mn 3.66, Ni1 0.80, Ni3 0.17, Ni4 0.09, Ni5 0.51 μB. The magnetic atoms are taken to be those of Mn and Ni1.", "The easy axis is c. Spins at right angles to it, along a, cost 0.234 meV per magnetic atom more, so K = 0.304 MJ/m³, to within about 0.097 from the k-points and how they are summed.", "In meV per magnetic atom, the energy along a less that along c is made of +0.260 from spin–orbit coupling in second variation with smearing, +0.055 from removing the smearing and −0.081 from the dipolar fields between the atoms (without a sample's shape). Half the change in each element's spin–orbit energy is Mn +0.020, Ni +0.149, Sb +0.074. That splits what two elements cause together equally between them, and would add up to the first part if second order were exact.", "Orbital moments are means over a site's atoms, projected on orthogonalised (Löwdin) atomic orbitals, in second variation, and positive where parallel to the atom's spin.", "The dipolar part is summed over the spin density of the run without spin–orbit coupling. It leaves out each atom's field on itself, taking an atom to be all the points that lie nearest to it.", "In its projected form, r²SCAN sees the spin density only along the direction that is being tested, so a tilt of the spins away from that direction has no exchange field.", "The finest k-mesh has 1,296 points. The directions' energies are summed on it by tetrahedra, which have no smearing but converge more slowly with the k-mesh. The density, the spin and orbital moments and the elements' shares have a Gaussian smearing of 0.1 eV. The PAW data and the cutoff, of 528 eV, are the defaults of the DFT code.", "The remaining notes are on the crystal's structure and ground state.", "The magnetic order is undecided, since the lowest states are too close to rank with confidence."]}, "run_times": {"this_property": ["r²SCAN single point (20 atoms, 162 k-points, spin-polarised): 52 s on 8 vCPUs (Intel Xeon).", "NumPy and SciPy, dipolar sum over the spin density: 10 s on 8 vCPUs (Intel Xeon).", "r²SCAN single point with force-theorem magnetic anisotropy, continued from the converged state, 2 runs (20 atoms, 162 k-points, spin-polarised): 1.9 min and 6.1 min (1,296-point k-mesh for the non-self-consistent bands) on 8 vCPUs (Intel Xeon).", "Together these used 73 vCPU-minutes."]}}